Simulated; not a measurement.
{"formula": "Ac2MnN4", "space_group": "P2_1/m", "property": "relaxed structure and formation energy", "method": {"name": "r²SCAN", "program": "dft", "known_error": "On magnetic metals in our tests, it missed measured formation enthalpies by 0.08 eV per atom and volumes by 2% on average."}, "notes": ["A learned potential took the relaxation's first steps, and DFT finished it. No distortion of lower symmetry was looked for, except any that an order of spins or orbitals brings, so the crystal may be unstable against one.", "The values with spin–orbit coupling rest on a further run, with no atom moved and the spins started along c. All the others leave it out.", "The hull is built from a list of measured and predicted phases of these elements, in the same method. Most of those were relaxed by a learned potential and then loosely by DFT, which in a few left the potential's cell as it was.", "In our tests the cohesive energies of 22 transition metals missed by 0.4 eV per atom on average, and a compound carries its elements' errors in proportion.", "The states at the Fermi level are averaged over about 0.1 eV.", "A label such as Ac1 counts that element's sites, in the structure's order.", "The formation energy is relative to antiferromagnetic δ-Mn (lower in r²SCAN than its usual form), fcc Ac and N₂ molecules.", "Actinium has no stable isotope, so this crystal is radioactive.", "r²SCAN can give a metal moments that are too large, or that the real one lacks, and can choose the wrong order."], "values": {"formation_energy_eV_per_atom": -1.045, "energy_above_hull_meV_per_atom": 78, "cohesive_energy_eV_per_atom": 5.25, "band_gap_eV": 0.0, "states_at_fermi_level_per_eV_per_atom": 0.35, "unenhanced_sommerfeld_coefficient_mJ_per_K2_per_mol_of_atoms": 0.83, "density_g_per_cm3": 8.01, "volume_Å3_per_atom": 16.72, "magnetic_order": "ferromagnetic", "kind_of_order_is_decided_in_this_method": true, "net_moment_μB_per_formula_unit": 1.0, "formation_energy_with_spin_orbit_eV_per_atom": -1.041, "band_gap_with_spin_orbit_eV": 0.0, "states_at_fermi_level_with_spin_orbit_per_eV_per_atom": 0.35, "dimensions_of_bonding": 3, "is_polar": false, "nearest_neighbours_Å": {"Mn–N": 1.7, "Ac–N": 2.62}, "neighbours": {"Mn": "4 N (2 at 1.70, 1 at 1.72 and 1 at 1.74 Å) and 7 Ac at 3.16 to 3.35 Å [MnN₄ tetrahedron, angles 105 to 112°]", "Ac1": "8 N (7 at 2.63 to 2.96 and 1 at 3.34 Å), 3 Mn (1 at 3.23 and 2 at 3.35 Å) and 6 Ac at 3.75 to 4.14 Å [1 more N at 3.94 Å]", "Ac2": "9 N at 2.62 to 3.22 Å, 4 Mn (1 at 3.16, 1 at 3.25 and 2 at 3.35 Å) and 4 Ac (2 at 3.68, 1 at 3.75 and 1 at 3.90 Å)", "N1": "1 Mn at 1.72 Å and 5 Ac at 2.62 to 3.34 Å", "N2": "1 Mn at 1.74 Å and 4 Ac (1 at 2.62, 1 at 2.69 and 2 at 2.96 Å)", "N3": "1 Mn at 1.70 Å and 4 Ac at 2.63 to 2.99 Å"}, "lowest_mixture_of_other_formulas": [{"formula": "Ac3MnN5", "space_group": "I4/mcm", "share_of_atoms": 0.857, "formation_energy_eV_per_atom": -1.159, "structure_is_from": "Alexandria"}, {"formula": "MnN", "space_group": "Fm-3m", "share_of_atoms": 0.095, "formation_energy_eV_per_atom": -0.587, "structure_is_from": "the Materials Project"}, {"formula": "N2", "space_group": "Pa-3", "share_of_atoms": 0.048, "formation_energy_eV_per_atom": -0.016, "structure_is_from": "the Materials Project"}], "energy_above_that_mixture_meV_per_atom": 5}, "structure": {"cell": {"a": 5.8, "b": 5.55, "c": 7.616, "beta": 107.26}, "sites": [["Mn", "2e", 0.2185, 0.25, 0.283], ["Ac", "2e", 0.7227, 0.25, 0.9469], ["Ac", "2e", 0.7828, 0.25, 0.4705], ["N", "2e", 0.3521, 0.25, 0.5166], ["N", "2e", 0.4301, 0.25, 0.1624], ["N", "4f", 0.0318, 0.0069, 0.2262]], "relaxed_in": "r²SCAN", "before_relaxation": {"source": "a calculated one from the Alexandria database", "space_group": "P2_1/m", "cell": {"a": 5.845, "b": 5.542, "c": 7.644, "beta": 106.43}, "sites": [["Mn", "2e", 0.2208, 0.25, 0.2831], ["Ac", "2e", 0.7292, 0.25, 0.9522], ["Ac", "2e", 0.7791, 0.25, 0.4705], ["N", "2e", 0.3519, 0.25, 0.5166], ["N", "2e", 0.4323, 0.25, 0.1597], ["N", "4f", 0.0328, 0.0047, 0.227]]}}, "notes_on_the_results": {"notes": ["Through its 4 N, Mn shares a face with 1 Ac, edges with 6 Ac, and corners with 2 Ac. Through its 8 N, Ac1 shares faces with 2 Ac, edges with 3 Mn and 6 Ac, and corners with 2 Mn and 7 Ac. Through its 9 N, Ac2 shares faces with 1 Mn and 4 Ac, edges with 3 Mn and 4 Ac, and corners with 9 Ac.", "The crystal lies 78 meV per atom above another structure of this formula, one built by analogy with a form of Ac₂FeN₄, in space group Pnma. That structure has a formation energy of −1.123 eV per atom and 15.5 Å³ per atom, and is listed with 28 atoms in its primitive cell. On its own mesh of k-points, that structure's gap is zero in r²SCAN (a full calculation may find another magnetic order, and a gap that differs by about 1 eV).", "The relaxed crystal is itself among the listed phases, one from Alexandria."]}, "run_times": {"relaxation_and_ground_state": ["The learned potential PET-OMat, first guess at the structure, which DFT may not use (14 atoms): 11 s on 4 vCPUs (AMD EPYC).", "r²SCAN single point, 2 runs (14 atoms): 40 s (36 k-points, spin-polarised) and 57 s (160 k-points, light settings) on 4 vCPUs.", "r²SCAN single point, 23 runs (spin-polarised): from 18 s (14 atoms, 120 k-points, light settings) to 1.7 min (28 atoms, 210 k-points) on 16 vCPUs, summing to 15 min.", "r²SCAN relaxation, 2 runs (spin-polarised): 3.2 min (14 atoms, 160 k-points, 10 steps) and 5.9 min (28 atoms, 210 k-points, 6 steps) on 16 vCPUs (AMD EPYC).", "r²SCAN single point with band energies, 3 runs (14 atoms, 420 k-points, spin-polarised): from 70 s (bands at 10 k-points) to 85 s (bands at 272 k-points) on 16 vCPUs (AMD EPYC), summing to 3.9 min.", "r²SCAN single point with density of states (14 atoms, 80 k-points, 640-point k-mesh for the density of states, spin-polarised): 36 s on 16 vCPUs (AMD EPYC).", "r²SCAN+SOC single point with density of states (14 atoms, 80 k-points, 640-point k-mesh for the density of states): 6.9 min on 16 vCPUs (AMD EPYC).", "Together these used 9.6 vCPU-hours."]}}